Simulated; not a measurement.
{"fragment": "Si2Cl6", "formula": "Si2Cl6", "covered_by": "Cl*, 9 in the cell, or 5.7 a nm²", "face": "PtSi(011)", "about": "Part of a network of reactions for the thermal atomic layer deposition of PtSi on itself. The slab was cut from the crystal at rev-vdW-DF2's lattice (a = 5.657, b = 3.626, c = 5.967 Å), and is 8.2 Å thick, with its lowest 50% of atoms held and Si outermost. In rev-vdW-DF2 it had the lowest surface energy of 37 endings of 9 low-index faces that aren't polar, each in its smallest cell, at chemical potentials midway between those of the film's equilibria with its two neighbouring solids. In rev-vdW-DF2's tests of this slab with Cl, CO and an adatom, a finer k-mesh than the energies' moved an energy of adsorption by up to 0.02 eV (1.4%), and more held layers by 0.11 eV (9.7%), where the percentages are of those energies' mean size.", "method": "Plane-wave PAW DFT in our DFT code. rev-vdW-DF2 made the structures and vibrations, from starts that learned potentials proposed, and r²SCAN+rVV10, optB88-vdW and RPBE are single points on those structures. optB88-vdW is close kin to rev-vdW-DF2, so their agreement shows little. RPBE has no dispersion, so it binds large fragments too weakly, to the slab and to each other. A star marks what is adsorbed. Energies are electronic, with no zero-point energy unless they say so. PET-MAD ran with D3 dispersion. The slab is Pt48Si48, with its lowest 48 atoms held, in a cell of 1.58 nm² by 30 Å, with a dipole correction. Its k-mesh is 2×2 shifted for structures and 2×2 shifted for energies, which are extrapolated from a Gaussian smearing of 0.2 eV. Each energy had a search for lower electronic states. rev-vdW-DF2's also tested for a magnet, and the other methods have spin only where it found one. In a bond or a structure the slab's atoms are marked (s) and the layer's (l), and z is from the slab's highest atom under the layer alone. Atoms count as bonded within 1.22 times the sum of their covalent radii plus 0.1 Å, and hollows of different stacking aren't told apart. Wavenumbers are with the slab held still, so by the reduced mass the stretch of a bond to one of its atoms is too low, by up to about half where that atom is much the lighter. The layer is held still too, so the stretch of a heavy atom's bond to one of its light atoms can be several times too low. The layer's copies are spectators, and whatever the equation names is added to them. Every structure has that same count, which stay whole on the slab but are arranged anew, and its energy is taken against the layer alone, as its own search arranged it, which needn't be the lowest way. What is added can squeeze the spectators into the rest of a small cell, which can cost more than on a wide face at this coverage. Only a metal atom that is added, bare or in a complex, may bond to spectators, and not if one of its ligands is their like. Any other bond to one counts as another species, and so as another step. Whether such a layer would form, or last at a process's temperature, isn't tested here.", "the_layer_alone_in_rev-vdW-DF2": {"copies_by_their_bonds": {"Cl to 1 Si": 8, "Cl to 1 Pt and 1 Si": 1}}, "known_errors": ["Against 9 binding energies of H, O and small molecules on Ru, Rh and Ir, derived from measurements, the mean absolute error was 0.33 eV (29% of the mean size) in rev-vdW-DF2, 0.49 (43%) in r²SCAN+rVV10, 0.33 (29%) in optB88-vdW and 0.29 (25%) in RPBE. In rev-vdW-DF2, all of them were too strong. RPBE's error is mostly that of NH₃ and two alkanes, which it binds too weakly or not at all. In rev-vdW-DF2, 7 differences between them of over 0.2 eV (0.61 on average) were 25% off, and 100% had the right sign. So rev-vdW-DF2 missed our pass mark (0.2 eV and 25%, with differences under 50% off and 85% right in sign). Trends between faces are barely tested. No measured case had a halogen, a precursor or a large ligand, or was on Mo or a compound.", "That check is of clean faces. Among spectators only two values were checked, water's binding among O on Ru and CO's barrier to burning among O on Rh (with 0.44 of a layer, against the measured 0.5), and the mean absolute error was 0.18 eV (20% of the mean size) in rev-vdW-DF2, 0.33 (37%) in r²SCAN+rVV10, 0.18 (21%) in optB88-vdW and 0.27 (30%) in RPBE. These are too few for a pass.", "A lower arrangement may exist. A fragment that is no step's reactant has seldom had such a start.", "Of 161 random states and tops on covered faces, a search twice as long from another seed found one lower by over 0.1 eV for 29 (18%), by 1.12 eV at most, and only a higher one for 25. It found one for 1 of the 2 that had none.", "In 14 random cases with no spin in the narrower cells, VASP's r²SCAN+rVV10 gave the saddles' heights over their two ends within 0.008 eV of this program's on average (1.0% of their mean size), and 0.04 eV at worst."], "search": "The learned potential PET-MAD relaxed 112 starts, and then 64 changes to the lowest. The starts brought the free molecule down onto the layer or into a hole in it, or took its poses from the clean face, so a lower form may lie behind a barrier. Another learned potential relaxed the lowest again. DFT relaxed 4 of the proposed structures.", "reaction": "Si2Cl6(g) → Si2Cl6*", "its_energy_eV": {"covered": {"rev-vdW-DF2": -0.33, "r²SCAN+rVV10": -0.38, "optB88-vdW": -0.49, "RPBE": 0.19, "range": "0.68 eV, 196% of their mean size (0.16 eV without RPBE)", "signs": "differ, but only by RPBE's"}, "clean": {"rev-vdW-DF2": -0.51, "r²SCAN+rVV10": -0.57, "optB88-vdW": -0.67, "RPBE": 0.34}}, "rise_from_the_clean_face_eV": {"rev-vdW-DF2": 0.17, "r²SCAN+rVV10": 0.19, "optB88-vdW": 0.18, "RPBE": -0.16, "range": "0.35 eV, 200% of their mean size (0.02 eV without RPBE)", "signs": "differ, but only by RPBE's"}, "in_rev-vdW-DF2": {"bonded": "it lies clear of the slab", "bonded_on_the_clean_face": "no bond to the slab", "bonds_to_the_slab_Å": "none, and the nearest contact is 4.79 Å", "own_bonds_Å": {"Cl1–Si2": 2.05, "Si2–Cl3": 2.05, "Si2–Cl4": 2.05, "Si2–Si5": 2.34, "Si5–Cl6": 2.05, "Si5–Cl7": 2.05, "Si5–Cl8": 2.05}, "bader_charge_e": 0.0, "bader_charges_e": {"Cl1": -0.72, "Si2": 2.15, "Cl3": -0.71, "Cl4": -0.72, "Si5": 2.15, "Cl6": -0.71, "Cl7": -0.72, "Cl8": -0.72}, "work_function_eV": {"the_layer_alone": 5.52, "with_it": 5.53}, "wavenumbers_cm-1": "7 11 18 22 24 31 35 60 64 116 117 123 164 166 197 198 228 332 434 565 565 577 580 594", "to_the_nearest_spectators_Å": ["Cl8–Cl(l) 3.64", "Cl6–Cl(l) 3.64", "Cl8–Cl(l) 3.65"], "structure_Å": "Cl1 0.00 0.00 6.99; Si2 1.54 0.93 6.00; Cl3 0.77 2.20 4.59; Cl4 2.66 2.00 7.34; Si5 2.88 -0.70 4.99; Cl6 4.45 0.19 4.02; Cl7 3.61 -1.95 6.44; Cl8 1.76 -1.78 3.66; Cl(l) 4.62 -2.67 1.61; Cl(l) 2.86 2.39 1.61; Cl(l) -0.40 0.31 1.58"}, "notes_on_the_results": {"doubts": ["Si2Cl6*, with the layer, moves an atom of the slab by about 0.77 Å, so it doesn't simply lie on the face as that was cut."]}, "run_times": ["a search for a fragment's layers with the learned potential PET-MAD (120 atoms): 2,849 s on 16 vCPUs (AMD EPYC).", "anneals by molecular dynamics, and relaxations with a learned potential, and not DFT (105 atoms): 107 s on one shared H100.", "relaxations with a learned potential, and not DFT, 2 runs (105 to 113 atoms): 1 s each on one shared H100.", "rev-vdW-DF2 relaxation of a slab in our DFT code, 6 runs (105 to 113 atoms): 108 to 633 s each on 16 vCPUs (AMD EPYC, Intel Xeon).", "rev-vdW-DF2 single point on a slab in our DFT code, with a search for lower electronic states, 4 runs (105 to 113 atoms): 38 to 1,202 s each on 16 vCPUs (AMD EPYC, Intel Xeon).", "a search for a fragment's poses with the learned potential PET-MAD (104 atoms): 710 s on 16 vCPUs (AMD EPYC).", "a search for a fragment's poses among spectators with the learned potential PET-MAD (113 atoms): 851 s on 16 vCPUs (AMD EPYC).", "r²SCAN+rVV10 single point on a slab in our DFT code, with a search for lower electronic states, 2 runs (105 to 113 atoms): 196 to 314 s each on 16 vCPUs (AMD EPYC, Intel Xeon).", "optB88-vdW single point on a slab in our DFT code, with a search for lower electronic states, 2 runs (105 to 113 atoms): 48 to 51 s each on 16 vCPUs (AMD EPYC).", "RPBE single point on a slab in our DFT code, with a search for lower electronic states, 2 runs (105 to 113 atoms): 56 to 65 s each on 16 vCPUs (AMD EPYC, Intel Xeon).", "rev-vdW-DF2 force constants of an adsorbate by finite differences in our DFT code, 2 runs (113 atoms): 577 to 1,854 s each on 16 vCPUs (AMD EPYC, Intel Xeon)."]}